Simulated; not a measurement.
{"step": "Ge–H → bare Ge + H in a nearby bond, in a cell of charge +1", "site": "a dangling bond on Ge, backed by two Si and one Ge", "place": "0.9 Å into the Si₀.₅Ge₀.₅ from interface 1, relaxed Si₀.₅Ge₀.₅(001) under SiO₂", "stack": "SiO₂ on relaxed Si₀.₅Ge₀.₅(001)", "series": ["H that leaves one passivated site, to end in a nearby bond (at H106, a dangling bond on Ge, backed by two Si and one Ge) in a stack of SiO₂ on relaxed Si₀.₅Ge₀.₅(001), by the charge", "the step X–H → bare X + H in a nearby bond, in a cell of charge +1 (X is the site's own atom), at the dangling bonds in a stack of SiO₂ on relaxed Si₀.₅Ge₀.₅(001)", "X–H → bare X + H in a nearby bond, in a cell of charge +1 (X is the site's own atom), at the dangling bond that H106 leaves in a stack of SiO₂ on relaxed Si₀.₇₅Ge₀.₂₅(001), and in stacks of the same bonding, by the channel's share of Ge"], "model": "The clean cell has 212 atoms and is 11.1 × 11.1 Å in the plane. It repeats 18 Å of Si₀.₅Ge₀.₅ and 12 Å of amorphous SiO₂, with no vacuum. In the plane the Si₀.₅Ge₀.₅ has r²SCAN's lattice constant (a = 5.550 Å). The alloy is ordered, but its atoms that bond to the film's anions are all Si, and those that bear H are Ge. Its band edges are those of a 16-atom cell, which in r²SCAN lay within 0.06 eV (about 10% of the gap) of the mean of six random 64-atom ones. The film is one small, fully bonded network of about 2.2 g/cm³, which stands in for the glass. The channel's atoms with one, two and three bonds to O number 5, 2 and 1 at interface 1, and 4, 3 and 2 at interface 2. The cell is one of 48 networks that were annealed by switching bonds under a model of springs, with four H atoms on chosen sorts of site. The learned potential PET-MAD relaxed the lowest, and r²SCAN chose among eight for a low energy, a clean gap, a small field in the channel and a usual density. The cell was aged until 47 anneals and pushes with PET-MAD proposed nothing that r²SCAN put 0.01 eV lower. r²SCAN then relaxed its atoms and its period. A real interface has many local structures, and this is only one.", "method": "Plane-wave PAW DFT in our DFT code, with waves that fade out about a cutoff of 510 eV and end at 561, the one k-point (¼, ¼, ¼) and 0.01 eV of Gaussian smearing. A model of springs sketched routes for this step, with its possible partners and the sides from which they meet. A learned potential followed those, and proposed 3 routes. The meta-GGA r²SCAN took a single point at each one's top, and relaxed the ends of each, with all atoms free in a fixed lattice. It ran a climbing-image nudged elastic band of five inner images on 2 of them, and the one with about the lowest top is given, with a preference for the named bonds and for low ends. The values in the screened hybrid HSE06 and the double range-separated hybrid HISS are single points on r²SCAN's structures. A charge's periodic images are removed by this study's own solution of Komsa and Pasquarello's model for layered dielectrics. A band edge is the bulk's in the same functional, lined up by the potential in its layer. Every functional's start, top and end were solved with a search for lower electronic states. This is one step at one site of one model, and another mechanism can be lower. The energies have no vibrations, tunnelling or temperature.", "known_errors": "Against 10 measured activation energies of H₂'s reaction with dangling bonds and of the H's loss, with zero-point terms, HSE06 was 0.35 eV off on average (16% of their size). That missed our marks, but beat predicting no change between like cases. The others' mean misses were: HISS 0.36 eV (17%), r²SCAN 0.39 eV (18%). At the Si and Ge of a channel, its barriers counted from H₂ in the gas were on average 0.33 eV too low (21%), and its energies to free an H atom 0.48 eV too high (18%). Some of the measured barriers count from H₂ dissolved in the oxide, which could move that first error by 0.1 eV (6%) either way. Those are all in Si, SiGe, SiC or SiO₂, and no other material's, passivant's or step's energy was checked. This stack's HSE06 barrier for electrons from Si₀.₅Ge₀.₅ into amorphous SiO₂, as a mean over its interfaces, is 0.82 eV (27%) under one laboratory's measurement. In 162 cases drawn at random, a wider search from another seed found a top over 0.1 eV lower in r²SCAN for 11, by up to 1.05 eV (65% of its barrier). In 124 cases, VASP's r²SCAN barrier on the same structures differed by 0.01 eV on average (0.9%).", "notes": ["The hybrids' values are single points on r²SCAN's path.", "In r²SCAN another route's end, with the products placed otherwise, lies 0.22 eV under this one's, so the barrier from there is that much higher.", "In HSE06, HISS and r²SCAN the start has a hole in the stack's own bands, or on atoms further from the site. Its energy then may depend on this thin cell, so no barrier or reaction energy uses it.", "In HSE06, HISS and r²SCAN the top has a hole in the stack's own bands, or on atoms further from the site. Its energy then may depend on this thin cell, so no barrier or reaction energy uses it."], "conventions": "The reaction energy is the end's less the start's. Each is this route's own local minimum, with the reactants or the products side by side, and their lowest form can lie well under it. Atoms keep their numbers in the clean stack, but for added ones and the site's own H, which follow those, and z runs across the layers. Each near atom is given in one periodic image, so a bond may cross the cell's edge. An IAO charge is an atom's charge in our DFT code's intrinsic atomic orbitals. This thin cell's gap is wider than the bulk's, so it can hold a carrier on atoms that it would leave in a thick layer.", "bonds_in_r²SCAN": {"broken": ["Si94–Si101", "Ge102–H213"], "formed": ["Si94–H213", "Si101–H213"]}, "eV over the neutral passivated site alone and a hole at the valence edge of Si₀.₅Ge₀.₅": {"end": {"HSE06": 2.19, "HISS": 2.14, "r²SCAN": 2.29}}, "paths": {"r²SCAN": {"distance_along_it_angstrom": [0.0, 1.26, 2.73, 3.41, 4.64, 5.45, 6.34], "uncorrected_energy_eV": [0.0, 1.31, 1.33, 1.31, 2.11, 1.88, 1.79], "lengths_angstrom": {"Si94–Si101": [2.33, 2.35, 2.32, 2.32, 2.55, 2.91, 3.04], "Si94–H213": [3.19, 2.11, 1.54, 1.56, 1.57, 1.6, 1.61], "Si101–H213": [4.03, 3.06, 2.96, 2.88, 1.8, 1.6, 1.57], "Ge102–H213": [1.53, 1.53, 1.82, 1.81, 2.37, 2.86, 3.32]}}}, "hydrogen's_vibrations_in_r²SCAN": {"moving_atoms_with_all_others_held": ["H213"], "harmonic_modes_per_cm": {"start": [579, 631, 2060], "top": [161, 776, 1730], "end": [343, 885, 2049]}, "note": "The top's unstable mode needs atoms that are held here, so it isn't among these, and the top's zero-point term keeps a mode too many.", "zero_point_energy_to_add_eV": {"barrier": {"H": -0.037, "D": -0.026}, "reverse_barrier": {"H": -0.038, "D": -0.027}, "reaction_energy": {"H": 0.0, "D": 0.0}}}, "electrons_in_HSE06": {"gap of Si₀.₅Ge₀.₅, eV": 0.93, "start": {"iao_charges": {"H213": -0.04, "Ge102": -0.04, "Si94": 0.0, "Si101": 0.54}, "hirshfeld_spins": {"Ge22": 0.02, "Ge37": 0.02, "Ge35": 0.02, "Si21": 0.02}}, "top": {"iao_charges": {"H213": 0.02, "Ge102": -0.22, "Si94": 0.08, "Si101": 0.6}, "hirshfeld_spins": {"Ge102": 0.02, "Ge22": 0.02, "Ge37": 0.02, "Ge35": 0.02}}, "end": {"iao_charges": {"H213": -0.13, "Ge102": -0.1, "Si94": 0.23, "Si101": 0.74}, "hirshfeld_spins": {"Ge102": 0.58}, "localised orbitals over the valence edge of Si₀.₅Ge₀.₅": [{"eV": 0.22, "spin": "down", "filling": 0.0, "largest_shares": {"Ge102": 0.44, "Si94": 0.08}}]}}, "ends_in_r²SCAN": {"start": [{"atom": "H213", "bonds_angstrom": {"Ge102": 1.535}}, {"atom": "Ge102", "bonds_angstrom": {"H213": 1.535, "Si105": 2.4, "Si94": 2.414, "Ge91": 2.48}, "bond_angles_degrees": [105.3, 105.5, 106.2, 106.2, 116.0, 116.6]}, {"atom": "Si94", "bonds_angstrom": {"Si101": 2.325, "Si85": 2.362, "Ge86": 2.413, "Ge102": 2.414}, "bond_angles_degrees": [103.2, 104.1, 106.1, 113.3, 113.4, 115.6]}, {"atom": "Si101", "bonds_angstrom": {"O212": 1.658, "Si94": 2.325, "Si128": 2.33, "Ge93": 2.417}, "bond_angles_degrees": [99.0, 100.3, 110.7, 112.6, 114.3, 120.6]}], "end": [{"atom": "H213", "bonds_angstrom": {"Si101": 1.571, "Si94": 1.61}, "bond_angles_degrees": [145.9]}, {"atom": "Ge102", "bonds_angstrom": {"Si94": 2.384, "Si105": 2.423, "Ge91": 2.48}, "bond_angles_degrees": [96.2, 107.7, 119.1]}, {"atom": "Si94", "bonds_angstrom": {"H213": 1.61, "Si85": 2.372, "Ge102": 2.384, "Ge86": 2.404}, "bond_angles_degrees": [88.7, 99.8, 111.0, 112.2, 116.9, 122.3]}, {"atom": "Si101", "bonds_angstrom": {"H213": 1.571, "O212": 1.637, "Si128": 2.323, "Ge93": 2.379}, "bond_angles_degrees": [93.7, 96.6, 102.6, 107.1, 118.4, 128.8]}]}, "near_atoms_in_r²SCAN_angstrom": {"start": {"H213": [2.87, -0.03, 0.58], "Si94": [0.39, -0.08, -1.42], "Si101": [-0.8, -1.55, -0.07], "Ge102": [1.88, 1.04, 0.11], "O212": [0.43, -2.2, 0.83], "Si128": [-2.44, -0.48, 1.19], "Si105": [0.86, 2.35, 1.85], "O179": [-1.76, 0.0, 2.58], "O143": [-0.31, 3.08, 1.0], "Si85": [-1.0, 1.33, -2.71], "O150": [0.17, 1.67, 3.15], "Ge86": [1.77, -1.54, -2.75], "Si141": [0.97, -3.22, 1.97], "Ge93": [-2.22, -2.98, -1.41], "Ge91": [3.21, 2.62, -1.25], "O183": [-3.61, -1.56, 1.6], "O209": [1.89, 3.5, 2.36], "O151": [-0.37, -3.88, 2.61], "Ge77": [-2.33, -0.07, -4.16], "Ge82": [-3.68, -1.54, -2.8], "Si80": [0.38, 2.55, -4.19], "O158": [4.03, 2.08, 2.29], "Ge73": [3.2, -0.11, -4.11], "Si97": [5.17, -2.27, -0.25], "O195": [4.99, -2.38, 1.41], "O155": [5.38, -0.11, 2.37], "Si133": [5.51, 1.47, 2.38]}, "top, those over 0.1 Å from the start": {"H213": [0.0, 0.0, 0.0], "Si94": [0.54, 0.05, -1.47], "Ge102": [2.22, 0.79, 0.31], "Si105": [0.92, 2.29, 1.79]}, "end, those over 0.1 Å from the start": {"H213": [-0.58, -0.76, -0.97], "Si94": [0.62, 0.13, -1.57], "Si101": [-1.0, -1.83, 0.1], "Ge93": [-2.29, -3.1, -1.45], "O183": [-3.67, -1.51, 1.7], "O155": [5.27, -0.1, 2.39]}}, "other_routes_in_r²SCAN": ["Its top lies 0.15 eV over the given one's."], "run_times": ["r²SCAN relaxation in our DFT code (212 atoms): 49 s on 16 vCPUs (AMD EPYC).", "r²SCAN single point with a search for lower states in our DFT code, 4 runs (212 atoms): 136 to 369 s each on 16 vCPUs (AMD EPYC, AMD EPYC 9755).", "sketches of the reaction's routes from a model of springs: 5 s on 2 vCPUs (AMD EPYC).", "searches for saddles and their ends with a learned potential, and not DFT (212 atoms): 27 s on one shared H100.", "r²SCAN single point in our DFT code, 3 runs (212 atoms): 79 to 150 s each on 16 vCPUs (AMD EPYC, Intel Xeon).", "r²SCAN relaxation of a reaction's end in our DFT code, 6 runs (212 atoms): 132 to 260 s each on 16 vCPUs (AMD EPYC, AMD EPYC 9755).", "r²SCAN elastic band in our DFT code, 2 runs (212 atoms): 901 to 1,542 s each on 32 vCPUs (AMD EPYC).", "HSE06 single point with a search for lower states in our DFT code, 3 runs (212 atoms): 1,007 to 1,077 s each on 32 vCPUs (Intel Xeon).", "HSE06 single point with a search for lower states in our DFT code (212 atoms): 34 s on one H100.", "HISS single point with a search for lower states in our DFT code, 3 runs (212 atoms): 501 to 756 s each on 32 vCPUs (AMD EPYC).", "HISS single point with a search for lower states in our DFT code (212 atoms): 48 s on one H100.", "r²SCAN displacements of hydrogen in our DFT code, 3 runs (212 atoms): 371 to 540 s each on 16 vCPUs (AMD EPYC 9755, Intel Xeon 6975P-C)."]}